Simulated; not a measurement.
{"material": "amorphous SiO₂/largely crystalline HfO₂ with an oxide layer of 75% Pa and 25% V", "family": "dipole layers between amorphous silica and largely crystalline hafnia", "design": {"dopant": "V", "codopant": "Pa", "share": 75}, "added_cations_1e14_per_cm2": {"Pa": 5.44, "V": 1.81}, "method": "Learned potentials made this structure. NEP89 quenched the two films, and PET-MAD relaxed them, and then, with every mass set to 25 u, melted the middle of the stack at 5000 K, held it at 3200 K for 4.5 ps, cooled it to 1400 K in 9 ps and then to 100 K, and relaxed it. r²SCAN at 500 eV (PAW, Γ point, dipole correction) then relaxed it for up to 12 steps, towards 0.12 eV/Å. Atoms tagged 0 stayed where the potentials put them, and those tagged 2 moved as one body. The undoped stacks' and crystalline oxides' values were calculated beforehand in the DFT code, with the same PAW files. A threshold shift is the vacuum step of a blank, which is the same stack with a layer of HfO₂, less this stack's.", "check_against_measurements": "This method missed its check: for six elements, differences between mean shifts were 0.32 V off, where 0.25 was allowed and predicting no change gives 0.44. That supports a large change's direction, and not its size. The other quantities are unchecked. No measured shift was compared for Pa. No measured shift was compared for V.", "limits": "There is no silicon channel, gate metal or fixed charge, and the layer was put at the interface by hand. The potentials have no explicit long-range electrostatics. PET-MAD's energies favour large dipoles more than r²SCAN's do, so it probably exaggerates differences between layers. The slab's free faces can set its gap. The melt's height is fixed by an assumed volume for each oxide, which the added thickness mostly repeats.", "note": "This is one small glass. Its step scatters from glass to glass by 0.6 to 1.2 V, depending on the layer, so only the mean of many is a prediction. A state's shares are as the DFT code divides it among the atoms, and another division would give other shares.", "zero_of_the_shifts": "The blank only adds HfO₂ to HfO₂, which should shift nothing, yet its vacuum step lies 0.26 ± 0.05 V from that of the stack with no layer, for an unknown cause. So the zero of these shifts is unsure by about that much, and those from the blank were mostly more negative than the measured ones.", "threshold_shift_of_all_cells_V": {"mean": -0.267, "standard_error": 0.06, "cells": 127, "mean_from_the_stack_with_no_layer": -0.001}, "r2SCAN": {"vacuum_step_hafnia_less_silica_eV": -0.625, "slab_gap_eV": 1.889, "highest_filled_state_shares": {"O": 0.96, "Si": 0.0, "Hf": 0.04, "Pa": 0.0, "V": 0.0}, "lowest_empty_state_shares": {"O": 0.24, "Si": 0.0, "Hf": 0.03, "Pa": 0.01, "V": 0.71}, "threshold_shift_V": -0.373, "largest_force_left_eV_per_angstrom": 0.5, "dopants": {"Pa": {"effective_coordination_number": 5.72, "oxygen_bond_angstrom": 2.199, "share_of_its_oxygens_on_Si": 0.21, "share_of_its_oxygens_on_Hf": 0.69}, "V": {"effective_coordination_number": 4.27, "oxygen_bond_angstrom": 1.756, "share_of_its_oxygens_on_Si": 0.11, "share_of_its_oxygens_on_Hf": 0.89}}, "Si_O_Si_bridges": 43, "oxygens_on_one_Si": 10, "O_O_bonds": 0}, "structure_from_the_learned_potentials": {"cell_angstrom": [10.5, 10.5, 30.0], "elements": "O O Si Si Si Si O Si O O O Si O O O O O O O O Si Si Si Si O O O O O O O Si O O O O O O Si O Si O O O Si Si Si Si O O Si Si Si O O O Si O O O O O O Si Si Si O O O O O O Hf O O O Hf O Hf O O Hf Hf O Hf O O O O Hf O Hf Hf O O O O O O O O O O O O O O O O Hf O O Hf Hf O Hf O O O O Hf Hf Hf O Hf Hf Hf Hf O O O O O O Hf O O O O Hf Hf O O Hf O O O Pa O O Pa O O O V O O Pa O Pa O Pa O O O O O O O Pa O V", "tags": "0100001111100111010100100100001000100110110110111110111110110001001100001121112222212221222111221122212121111112122221121212122112112221121121211111111111111111111111111111", "positions_angstrom": [[1.488, 1.186, 6.997], [3.554, 1.431, 10.001], [5.208, 3.607, 6.341], [2.001, 6.512, 8.562], [0.108, 1.765, 7.691], [2.524, 10.424, 6.771], [9.168, 2.879, 11.0], [9.292, 10.408, 12.186], [3.837, 2.926, 12.262], [2.597, 0.58, 12.399], [8.563, 0.37, 13.54], [10.142, 4.735, 7.991], [2.964, 9.984, 8.29], [9.261, 7.83, 10.375], [4.746, 9.772, 10.355], [6.718, 8.115, 10.248], [0.076, 7.246, 5.197], [9.837, 10.026, 16.653], [6.92, 10.474, 6.209], [6.059, 9.033, 12.622], [5.449, 0.636, 6.543], [6.545, 5.991, 6.482], [3.332, 4.094, 13.262], [3.738, 6.014, 6.206], [5.057, 3.62, 7.957], [6.764, 3.827, 9.874], [7.717, 6.801, 5.727], [5.443, 2.107, 5.864], [2.614, 6.814, 5.373], [1.752, 9.341, 5.839], [2.385, 6.815, 10.088], [5.653, 4.68, 9.02], [9.348, 0.839, 7.182], [1.266, 7.563, 7.566], [6.692, 8.21, 15.047], [9.539, 5.99, 7.171], [3.376, 6.123, 7.791], [4.455, 7.459, 11.386], [8.251, 4.118, 10.483], [9.103, 8.836, 6.312], [5.488, 8.627, 11.154], [0.18, 1.63, 9.275], [10.342, 3.314, 7.211], [10.468, 0.93, 11.841], [8.348, 1.791, 14.315], [9.23, 7.217, 6.126], [2.896, 1.834, 11.446], [6.818, 7.864, 13.482], [4.562, 5.187, 10.103], [9.127, 4.659, 9.244], [0.089, 2.144, 10.802], [4.172, 0.146, 9.168], [3.623, 6.2, 10.948], [9.581, 2.807, 14.249], [7.929, 4.949, 11.83], [8.276, 7.538, 12.898], [9.619, 7.615, 11.978], [7.96, 9.428, 8.406], [1.547, 2.755, 11.137], [8.29, 10.164, 10.936], [6.523, 4.466, 5.915], [3.907, 4.44, 5.778], [3.986, 0.092, 6.024], [8.092, 8.89, 9.92], [1.427, 7.761, 5.949], [8.323, 10.082, 6.98], [7.041, 2.504, 13.638], [0.178, 6.479, 12.269], [5.176, 6.732, 6.016], [1.083, 5.178, 8.602], [6.45, 5.825, 8.133], [5.37, 0.556, 8.163], [1.382, 6.465, 13.885], [5.721, 6.671, 19.119], [7.535, 4.25, 22.98], [1.278, 1.316, 15.027], [0.635, 3.384, 15.452], [0.88, 0.308, 18.966], [7.536, 8.031, 24.359], [0.54, 6.784, 22.778], [4.035, 4.256, 22.99], [5.786, 5.366, 23.264], [4.034, 8.034, 24.365], [9.216, 5.709, 21.129], [5.786, 0.122, 23.272], [0.535, 4.255, 22.99], [9.285, 1.485, 24.752], [5.756, 0.366, 21.178], [2.284, 1.49, 24.759], [4.035, 2.786, 24.383], [5.786, 1.487, 24.75], [1.924, 4.473, 19.125], [6.09, 4.392, 19.272], [2.459, 2.698, 20.03], [2.286, 9.182, 24.796], [2.285, 3.934, 24.803], [2.066, 3.62, 16.975], [5.236, 6.292, 16.422], [9.282, 3.93, 24.801], [0.538, 9.509, 22.98], [4.028, 1.537, 22.796], [7.007, 0.299, 19.012], [2.284, 6.74, 24.743], [7.129, 8.573, 17.682], [7.534, 1.532, 22.794], [9.294, 0.684, 21.046], [2.111, 8.852, 16.517], [3.401, 8.32, 19.766], [3.8, 10.139, 14.889], [2.319, 9.464, 18.443], [0.486, 5.454, 15.498], [4.023, 6.785, 22.779], [7.385, 6.936, 20.654], [0.537, 8.032, 24.364], [5.787, 9.178, 24.791], [2.285, 0.128, 23.277], [7.535, 9.505, 22.973], [2.574, 5.49, 20.768], [2.587, 8.255, 13.518], [4.034, 9.509, 22.98], [3.58, 4.979, 16.585], [0.535, 2.785, 24.384], [3.98, 1.54, 20.663], [9.286, 6.735, 24.732], [0.687, 1.46, 20.568], [9.285, 5.366, 23.264], [2.285, 5.372, 23.268], [4.179, 6.728, 20.641], [0.119, 3.442, 20.071], [5.788, 3.932, 24.802], [0.48, 7.906, 14.875], [2.284, 0.402, 21.233], [5.784, 6.738, 24.73], [0.537, 1.537, 22.797], [7.535, 2.783, 24.38], [3.91, 0.347, 19.06], [9.263, 7.299, 17.012], [9.284, 9.175, 24.789], [7.993, 3.499, 20.132], [7.474, 1.55, 20.56], [9.287, 0.122, 23.273], [5.826, 5.387, 21.159], [7.534, 6.779, 22.776], [0.797, 7.132, 16.794], [3.13, 5.487, 12.341], [5.794, 8.13, 21.105], [2.953, 6.459, 15.29], [7.313, 6.69, 16.798], [1.866, 4.078, 13.921], [0.68, 8.251, 18.556], [6.632, 4.535, 13.521], [8.462, 8.47, 20.018], [5.914, 6.505, 13.339], [7.959, 1.496, 15.88], [9.395, 4.715, 19.765], [4.455, 8.956, 17.407], [7.597, 5.202, 15.2], [9.242, 9.479, 18.32], [2.378, 6.101, 17.772], [5.568, 9.331, 19.228], [0.059, 5.462, 18.71], [4.257, 8.276, 15.433], [5.599, 2.71, 20.248], [10.214, 9.086, 12.459], [6.885, 3.498, 17.592], [8.884, 1.638, 18.568], [7.901, 5.646, 18.972], [4.195, 4.445, 18.492], [9.59, 3.51, 16.884], [1.697, 10.066, 14.156], [4.435, 4.244, 14.462], [8.295, 2.521, 17.269]]}, "structure_after_r2SCAN": {"cell_angstrom": [10.5, 10.5, 30.0], "elements": "O O Si Si Si Si O Si O O O Si O O O O O O O O Si Si Si Si O O O O O O O Si O O O O O O Si O Si O O O Si Si Si Si O O Si Si Si O O O Si O O O O O O Si Si Si O O O O O O Hf O O O Hf O Hf O O Hf Hf O Hf O O O O Hf O Hf Hf O O O O O O O O O O O O O O O O Hf O O Hf Hf O Hf O O O O Hf Hf Hf O Hf Hf Hf Hf O O O O O O Hf O O O O Hf Hf O O Hf O O O Pa O O Pa O O O V O O Pa O Pa O Pa O O O O O O O Pa O V", "tags": "0100001111100111010100100100001000100110110110111110111110110001001100001121112222212221222111221122212121111112122221121212122112112221121121211111111111111111111111111111", "positions_angstrom": [[1.488, 1.186, 6.997], [3.514, 1.392, 9.985], [5.208, 3.607, 6.341], [2.001, 6.512, 8.562], [0.108, 1.765, 7.691], [2.524, 10.424, 6.771], [9.18, 2.889, 11.002], [9.392, 10.4, 12.15], [3.914, 2.89, 12.116], [2.541, 0.615, 12.426], [8.68, 0.4, 13.5], [10.142, 4.735, 7.991], [2.964, 9.984, 8.29], [9.434, 7.868, 10.289], [4.828, 9.774, 10.321], [6.829, 8.072, 10.238], [0.076, 7.246, 5.197], [10.597, 9.988, 16.204], [6.92, 10.474, 6.209], [6.143, 9.022, 12.57], [5.449, 0.636, 6.543], [6.545, 5.991, 6.482], [3.512, 4.057, 13.136], [3.738, 6.014, 6.206], [5.057, 3.62, 7.957], [6.777, 3.836, 9.854], [7.717, 6.801, 5.727], [5.443, 2.107, 5.864], [2.614, 6.814, 5.373], [1.752, 9.341, 5.839], [2.415, 6.837, 10.078], [5.653, 4.68, 9.02], [9.348, 0.839, 7.182], [1.266, 7.563, 7.566], [6.945, 8.277, 14.896], [9.539, 5.99, 7.171], [3.376, 6.123, 7.791], [4.536, 7.465, 11.326], [8.243, 4.124, 10.505], [9.103, 8.836, 6.312], [5.578, 8.62, 11.091], [0.183, 1.637, 9.267], [10.342, 3.314, 7.211], [10.522, 0.939, 11.773], [8.697, 1.782, 14.361], [9.23, 7.217, 6.126], [2.875, 1.821, 11.423], [7.016, 7.87, 13.349], [4.547, 5.183, 10.059], [9.14, 4.683, 9.27], [0.108, 2.181, 10.781], [4.172, 0.146, 9.168], [3.675, 6.225, 10.901], [9.996, 2.695, 14.227], [7.894, 4.878, 11.895], [8.424, 7.537, 12.703], [9.825, 7.639, 11.888], [7.96, 9.428, 8.406], [1.564, 2.797, 11.103], [8.356, 10.126, 10.937], [6.523, 4.466, 5.915], [3.907, 4.44, 5.778], [3.986, 0.092, 6.024], [8.192, 8.871, 9.897], [1.427, 7.761, 5.949], [8.323, 10.082, 6.98], [7.364, 2.638, 13.988], [0.377, 6.509, 12.225], [5.176, 6.732, 6.016], [1.083, 5.178, 8.602], [6.45, 5.825, 8.133], [5.37, 0.556, 8.163], [1.669, 6.435, 13.801], [6.43, 6.962, 18.604], [8.134, 4.237, 22.606], [1.742, 1.423, 15.141], [1.023, 3.351, 15.459], [1.53, 0.384, 18.565], [8.135, 8.018, 23.985], [1.14, 6.771, 22.403], [4.635, 4.243, 22.615], [6.386, 5.353, 22.889], [4.633, 8.021, 23.99], [9.754, 5.677, 20.731], [6.385, 0.109, 22.897], [1.135, 4.242, 22.615], [9.885, 1.472, 24.377], [6.37, 0.296, 20.776], [2.884, 1.477, 24.385], [4.635, 2.773, 24.009], [6.385, 1.474, 24.375], [2.473, 4.513, 18.944], [6.623, 4.279, 18.982], [3.032, 2.722, 19.789], [2.885, 9.169, 24.422], [2.885, 3.921, 24.428], [2.575, 3.649, 16.888], [5.935, 5.792, 16.042], [9.881, 3.917, 24.427], [1.138, 9.496, 22.605], [4.627, 1.524, 22.422], [7.456, 0.648, 18.52], [2.883, 6.726, 24.368], [7.715, 8.953, 17.256], [8.133, 1.519, 22.42], [9.905, 0.584, 20.758], [2.566, 8.811, 16.273], [3.987, 8.356, 19.481], [3.975, 10.243, 14.698], [2.916, 9.462, 18.189], [0.911, 5.43, 15.493], [4.623, 6.772, 22.404], [7.957, 6.986, 20.297], [1.137, 8.019, 23.99], [6.387, 9.165, 24.417], [2.885, 0.115, 22.902], [8.135, 9.492, 22.598], [3.109, 5.537, 20.569], [2.84, 8.284, 13.521], [4.633, 9.496, 22.605], [4.065, 5.006, 16.403], [1.135, 2.772, 24.009], [4.539, 1.517, 20.32], [9.886, 6.722, 24.357], [1.243, 1.464, 20.195], [9.885, 5.353, 22.889], [2.884, 5.359, 22.894], [4.743, 6.751, 20.274], [0.678, 3.48, 19.742], [6.388, 3.919, 24.428], [0.767, 7.833, 14.808], [2.855, 0.372, 20.835], [6.383, 6.725, 24.355], [1.137, 1.524, 22.422], [8.135, 2.77, 24.005], [4.532, 0.347, 18.681], [9.718, 7.447, 17.016], [9.884, 9.162, 24.415], [8.575, 3.383, 19.613], [8.102, 1.496, 20.252], [9.886, 0.109, 22.898], [6.427, 5.458, 20.716], [8.133, 6.766, 22.401], [1.211, 7.096, 16.726], [3.252, 5.498, 12.299], [6.324, 8.102, 20.744], [3.38, 6.43, 15.129], [7.736, 6.909, 16.656], [2.073, 4.044, 13.829], [1.197, 8.362, 18.398], [6.927, 4.673, 13.845], [8.736, 8.638, 19.586], [6.075, 6.536, 13.295], [8.535, 1.327, 15.94], [9.934, 4.721, 19.34], [4.99, 8.804, 17.063], [8.292, 5.58, 15.031], [9.849, 9.644, 17.947], [2.93, 6.17, 17.629], [6.23, 9.41, 18.839], [0.603, 5.528, 18.365], [4.49, 8.359, 15.064], [6.176, 2.731, 20.094], [10.348, 9.105, 12.438], [7.24, 3.269, 17.32], [9.73, 1.45, 18.465], [8.406, 5.578, 18.601], [4.713, 4.611, 18.403], [9.912, 3.466, 16.851], [1.799, 10.113, 14.288], [4.662, 4.176, 14.28], [8.732, 2.355, 17.324]]}, "run_times": ["melt and quench of 2 cells with the learned potential PET-MAD, 64 runs (172 atoms): 1,989 to 6,439 s each on 4 vCPUs (AMD EPYC, Intel Xeon).", "r²SCAN relaxation, 128 runs (172 atoms): 423 to 2,079 s each on 16 vCPUs (AMD EPYC, Intel Xeon).", "HSE06 single point, 4 runs (172 atoms): 623 to 1,666 s each on 16 vCPUs (AMD EPYC, Intel Xeon)."]}